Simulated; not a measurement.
{"formula": "C7H5BrN2", "space_group": "P2_1/c", "property": "electric field gradients and quadrupole couplings", "method": {"name": "r²SCAN+rVV10", "program": "dft", "known_error": "In our tests on 74 crystals, 83 quadrupole couplings of various elements lay typically 10% from the measured ones, and within 25% four times in five, though small ones can be far off."}, "notes": ["The gradients are for atoms at rest. Vzz is the tensor's principal value of largest size. A coupling is the size of eQVzz/h, for the isotope's tabulated quadrupole moment Q (Stone, IAEA, INDC(NDS)-0833, 2021). A site's number counts its element's sites in the structure's order.", "Our tests had no ²H, and no ¹⁴N in a molecule. Where water or a CH₃, NH₃ or NH₄ group turns, a measured coupling is an average, and can be far smaller.", "The remaining notes are on the crystal's structure and ground state.", "In a crystal of molecules, the gap in r²SCAN+rVV10 was typically 35 to 45% narrower than by G₀W₀ in our tests."], "caution": "Some of these results are doubtful; see the notes after them.", "values": {"sites": {"C1": {"Vzz_1e21_V_per_m2": -1.74, "asymmetry": 0.37}, "C2": {"Vzz_1e21_V_per_m2": 2.08, "asymmetry": 0.17}, "C3": {"Vzz_1e21_V_per_m2": 1.14, "asymmetry": 0.73}, "C4": {"Vzz_1e21_V_per_m2": -2.72, "asymmetry": 0.14}, "C5": {"Vzz_1e21_V_per_m2": 2.97, "asymmetry": 0.19}, "C6": {"Vzz_1e21_V_per_m2": 1.97, "asymmetry": 0.92}, "C7": {"Vzz_1e21_V_per_m2": 3.18, "asymmetry": 0.92}, "H1": {"Vzz_1e21_V_per_m2": 2.71, "asymmetry": 0.2, "isotope": "2H", "quadrupole_coupling_size_MHz": 0.188, "highest_NQR_line_MHz": 0.15}, "H2": {"Vzz_1e21_V_per_m2": 2.97, "asymmetry": 0.07, "isotope": "2H", "quadrupole_coupling_size_MHz": 0.205, "highest_NQR_line_MHz": 0.157}, "H3": {"Vzz_1e21_V_per_m2": 2.85, "asymmetry": 0.05, "isotope": "2H", "quadrupole_coupling_size_MHz": 0.197, "highest_NQR_line_MHz": 0.15}, "H4": {"Vzz_1e21_V_per_m2": 2.96, "asymmetry": 0.08, "isotope": "2H", "quadrupole_coupling_size_MHz": 0.205, "highest_NQR_line_MHz": 0.158}, "H5": {"Vzz_1e21_V_per_m2": 2.86, "asymmetry": 0.1, "isotope": "2H", "quadrupole_coupling_size_MHz": 0.197, "highest_NQR_line_MHz": 0.153}, "N1": {"Vzz_1e21_V_per_m2": -5.48, "asymmetry": 0.41, "isotope": "14N", "quadrupole_coupling_size_MHz": 2.71, "highest_NQR_line_MHz": 2.31}, "N2": {"Vzz_1e21_V_per_m2": -7.99, "asymmetry": 0.04, "isotope": "14N", "quadrupole_coupling_size_MHz": 3.95, "highest_NQR_line_MHz": 3.0}, "Br": {"Vzz_1e21_V_per_m2": 74.7, "asymmetry": 0.08, "Vzz_axis": "towards a neighbouring C", "isotope": "79Br", "quadrupole_coupling_size_MHz": 557, "highest_NQR_line_MHz": 279}}}, "structure": {"cell": {"a": 8.861, "b": 13.166, "c": 5.741, "beta": 103.55}, "sites": [["C", "4e", 0.0492, 0.0943, 0.296], ["C", "4e", 0.0538, 0.1435, 0.5188], ["C", "4e", 0.1028, 0.6558, 0.9645], ["C", "4e", 0.1931, 0.6136, 0.1686], ["C", "4e", 0.1996, 0.1627, 0.6669], ["C", "4e", 0.3101, 0.0888, 0.3553], ["C", "4e", 0.3264, 0.1341, 0.5802], ["H", "4e", 0.1389, 0.5314, 0.4622], ["H", "4e", 0.1434, 0.6902, 0.8197], ["H", "4e", 0.2135, 0.1965, 0.8425], ["H", "4e", 0.3177, 0.6063, 0.2219], ["H", "4e", 0.4114, 0.0677, 0.2908], ["N", "4e", 0.1025, 0.5778, 0.315], ["N", "4e", 0.1717, 0.0677, 0.213], ["Br", "4e", 0.4704, 0.655, 0.7261]], "relaxed_in": "r²SCAN+rVV10", "starting_structure": "a measured one from the Crystallography Open Database"}, "ground_state": {"method": "r²SCAN+rVV10", "program": "dft", "energy_above_hull_meV_per_atom": 296, "magnetic_order": "none"}, "notes_on_the_results": {"notes": ["Among the atoms of Br, Vzz lies along 2 different directions.", "By Löwdin's projections, Br's p orbital along the axis of Vzz holds 1.20 electrons, and the two across it 1.95 each on average. These counts move charge from anions to cations, so they compare only between sites with like neighbours, and to about 0.03 electron. In our tests such counts followed large changes of a gradient, but not always those of about 10%.", "Where the asymmetry is near 1, Vzz's sign and axis say little."]}, "run_times": {"this_property": ["r²SCAN+rVV10 single point with electric field gradients (60 atoms, 72 k-points): 18 s on 16 vCPUs (AMD EPYC).", "r²SCAN+rVV10 single point (60 atoms, 72 k-points): 34 s on 16 vCPUs (AMD EPYC).", "Together these used 14 vCPU-minutes."]}}